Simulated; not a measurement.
{"molecule": "CoClBr", "what": "The cross section and rate for the ionisation of bromochlorocobalt by electrons, with its polarisability, in the gas", "formula": "BrClCo", "about": "Each species is calculated as one molecule in vacuum, in its lowest form found. Molecules are chosen to fill series, and some have never been made.", "series": ["The ions of MClBr, in the gas", "The ions of CoClX, in the gas", "The ions of CoClₙBr, in the gas", "The ions of CoCl₂₋ₙBrₙ, in the gas", "The ions of CoClBrₙ, in the gas"], "method": {"structure": "The lowest form found of the neutral, a quartet, from starts that the learned potential OrbMol-v2 proposed. It was relaxed in ωB97X-D3(BJ), in PySCF.", "cross_section": "The binary-encounter-Bethe (BEB) model of Kim and Rudd (Phys. Rev. A 50, 3954), a formula with no fitted constant, on the binding and kinetic energies of Hartree–Fock orbitals from PySCF 2.15.1. Those are in def2-TZVP. The level with the largest share (42%) of the orbital that ωB97X-D3(BJ)'s ion lacks is moved to ωB97M-V's vertical ionisation energy, as is any that lies above that, and the others keep Hartree–Fock's energies, which are often too deep. The rates depend strongly on those levels, so they're rougher than the peak. It's the total over all the ions that a collision gives, but leaves out excitation followed by autoionisation. Orbitals of like energies are listed together. Atoms beyond Ne have that basis uncontracted, and SBKJC core potentials, after Huo and Kim (Chem. Phys. Lett. 319, 576). Ionisation from those cores is left out.", "on_G₀W₀'s_levels": "The same sum, on ωB97X-D3(BJ)'s orbitals in that basis, with their binding energies from PySCF's G₀W₀ (density-fitted, by analytic continuation), and with no level moved. Each estimates a band of the photoelectron spectrum, without spin–orbit coupling, though beyond about 20 eV a real band often breaks up into satellites. Levels that DFT puts deeper than 40 eV only keep DFT's energies, and are marked so. A level's make-up is Löwdin's, in the free atoms' orbitals. Each spin has levels of its own, which only roughly stand for the ion's multiplets.", "dipole_and_polarisability": "ωB97M-V without its VV10 term, in PySCF, with all electrons in x2c-TZVPPall and diffuse functions. The polarisability is the electronic part alone, from the dipole in small static fields."}, "checks_against_measurements": ["On 1 measured peak cross section of a transition metal's compound, BEB on Hartree–Fock's levels is off by 0.30 Å² (2.0%), but that is too few to judge. BEB on G₀W₀'s levels is off by 9.7%.", "The rates, and the cross sections away from the peak, aren't checked.", "On 23 measured first photoelectron bands of transition metals' compounds (mostly closed shells), G₀W₀ is off by a mean of 0.25 eV (2.6%) and at most 0.7 eV, which passes the limit of 5% that was set beforehand. Their deeper levels aren't checked.", "On 16 measured polarisabilities (of hydrides, halides, three metallocenes and OsO4), ωB97M-V is off by a mean of 0.31 Å³ (3.6%), which passes the limit of 6% that was set beforehand, as do its trends. It had no case like this one, so this counts as unchecked."], "vertical_ionisation_energy_eV": {"ωB97M-V": 10.65, "PBE0-D3(BJ)": 10.21, "r²SCAN-D4": 9.77, "B2GP-PLYP-D3(BJ)": 10.74, "CCSD(T)": 10.59}, "Hartree–Fock_orbitals_[binding_eV,kinetic_eV,electrons]": [[11.5, 22.3, 2], [11.7, 17.9, 2], [12.6, 31.7, 1], [12.7, 23.6, 5], [13.3, 50.9, 1], [13.7, 38.4, 1], [17.6, 157.3, 1, "moved to the ionisation energy"], [17.6, 213.3, 1], [20.4, 193.0, 1], [20.6, 224.4, 1], [22.0, 223.7, 3], [27.9, 15.3, 2], [29.2, 16.9, 1], [29.3, 18.8, 1], [79.5, 114.0, 3], [89.7, 116.5, 3], [123.6, 60.2, 1], [132.1, 61.0, 1]], "BEB_cross_section_Å²": {"12 eV": 0.116, "15 eV": 1.56, "20 eV": 4.0, "30 eV": 6.99, "50 eV": 9.34, "70 eV": 9.75, "100 eV": 9.42, "200 eV": 7.54, "500 eV": 4.56, "1000 eV": 2.82}, "its_peak": {"eV": 70, "Å²": 9.75}, "BEB_rate_coefficient_for_Maxwellian_electrons_m³_per_s": {"kT = 2 eV": {"value": 1.9e-16, "with_the_methods'_highest_and_lowest_ionisation_energies": [1.9e-16, 2e-16]}, "kT = 3 eV": {"value": 1.9e-15, "with_the_methods'_highest_and_lowest_ionisation_energies": [1.9e-15, 1.9e-15]}, "kT = 5 eV": {"value": 1.3e-14, "with_the_methods'_highest_and_lowest_ionisation_energies": [1.3e-14, 1.4e-14]}, "kT = 10 eV": {"value": 7e-14, "with_the_methods'_highest_and_lowest_ionisation_energies": [7e-14, 7.1e-14]}}, "on_G₀W₀'s_levels": {"G₀W₀_levels_[binding_eV,kinetic_eV,electrons,make-up]": [[11.1, 33.4, 2, "84% Br 4p"], [11.1, 107.1, 1, "41% Co 3d, 24% Br 4p"], [11.3, 21.0, 2, "87% Br 4p"], [12.1, 26.8, 2, "84% Cl 3p"], [12.2, 31.5, 3, "71% Cl 3p"], [12.2, 35.3, 1, "76% Br 4p"], [12.6, 67.0, 1, "65% Cl 3p"], [12.7, 214.9, 1, "100% Co 3d"], [14.4, 98.9, 1, "45% Co 3d, 32% Cl 3p"], [14.8, 223.3, 1, "100% Co 3d"], [15.5, 148.9, 1, "68% Co 3d"], [15.7, 213.7, 3, "96% Co 3d"], [24.1, 14.7, 2, "89% Br 4s"], [24.9, 16.9, 2, "85% Cl 3s"], [70.2, 114.0, 3, "100% Co 3p", "DFT's"], [74.6, 115.7, 3, "100% Co 3p", "DFT's"], [108.4, 60.0, 1, "99% Co 3s", "DFT's"], [112.5, 60.6, 1, "99% Co 3s", "DFT's"]], "BEB_cross_section_Å²": {"12 eV": 0.196, "15 eV": 1.75, "20 eV": 4.22, "30 eV": 7.39, "50 eV": 9.91, "70 eV": 10.4, "100 eV": 10.2, "200 eV": 8.3, "500 eV": 5.09, "1000 eV": 3.16}, "its_peak": {"eV": 74, "Å²": 10.4}, "BEB_rate_coefficient_for_Maxwellian_electrons_m³_per_s": {"kT = 2 eV": 2.3e-16, "kT = 3 eV": 2.1e-15, "kT = 5 eV": 1.5e-14, "kT = 10 eV": 7.5e-14}, "agreement": "Its first level, at 11.12 eV, is 4% above ωB97M-V's vertical ionisation energy without its spin–orbit shift. Its peak is 7% above that on Hartree–Fock's levels, and its rate at kT = 3 eV is 12% above theirs."}, "in_ωB97M-V": {"dipole_moment_D": 0.24, "mean_polarisability_Å³": 9.48}, "atoms_in_ωB97X-D3(BJ)_Å": "Co 0.000 0.000 0.000; Cl -1.734 0.490 1.065; Br 1.843 -0.515 -1.135", "run_times": ["ωB97X-D3(BJ) relaxations of a neutral species, with its vibrations, and its single points in four functionals and with spin–orbit coupling, and its ions at that structure, its Hartree–Fock orbitals and its dipole in small fields, in PySCF (3 atoms): 1,695 s on 4 vCPUs (AMD EPYC).", "ωB97X-D3(BJ) single points of a neutral and its cation, with the neutral's Hartree–Fock orbitals and G0W0 levels, in PySCF (3 atoms): 99 s on 4 vCPUs (AMD EPYC)."]}